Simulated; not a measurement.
{"material": "P6₃/mmc Cd(0001) on Pm-3m NbO(100)", "family": "joints between two conductors", "design": {"substrate": "NbO", "film": "Cd", "fit": 1}, "method": "One abrupt interface between two stoichiometric slabs in vacuum, at 0 K, with the film strained to the substrate. Indices are on the axes of each space group's standard setting. Each crystal was relaxed beforehand in r²SCAN+rVV10 in VASP. The learned potential PET-MAD ranked its faces and endings, and with D3 chose the arrangement, and but for magnetic metals and some other magnets set the film's thinning and inner displacements and each slab's far face, which DFT holds as they are. r²SCAN+rVV10 in our DFT code (PAW, 480 eV, dipole correction) relaxed up to 6 Å on each side of the interface, and the same atoms of each slab alone, for up to three pairs of endings. The values are those of the pair with the highest work of separation less the cost of its two cuts, which is the potential's less what the bare slabs gain in DFT.", "check_against_measurements": {"summary": "The works were compared with published values for 30 pairs. The 6 pairs of solid elements, whose values rest on estimated surface energies, were 0.27 J/m² off (root mean square), but the 24 of a metal on a carbide, nitride or boride, mostly measured as liquid drops and then raised by 28% (the median by which the solid metals' calculated surface energies exceed their liquids' measured surface tensions), were 1.3 J/m² too high on average, and their differences hardly beat predicting none (1.15 against 1.26 J/m²). The work functions of 41 faces, nearly all of elements, were 0.31 eV off, and 0.11 eV too low on average. Works between other compounds, and the distance, are unchecked. About a fifth of the library was added after this comparison: most of its magnets, ordered alloys and semimetals, every crystal of over 24 atoms, and those with Pr, Nd or a noble gas.", "properties": {"work of separation": {"bar": "missed, with an error in a change of 1.18 J/m², against a bar of 0.45 and 1.44 for predicting no change", "least_change_taken_as_resolved": "1.45 J/m²"}, "contact potential": {"bar": "missed, with an error in a change of 0.41 eV, against a bar of 0.30 and 0.82 for predicting no change", "least_change_taken_as_resolved": "0.45 eV"}}}, "warnings": ["Nothing tests how far the two crystals would react in time, or whether this interface could be grown. Other faces, endings or oxygen contents can give very different values."], "substrate": {"formula": "NbO", "space_group": "Pm-3m", "lattice_lengths_A": [4.208, 4.208, 4.208], "face": "(100)", "cells_in_the_ending": 1, "outer_planes_before_relaxing": "Nb₂O, NbO₂ at 2.1 Å", "on_the_relaxed_bare_face": "each element's outermost atom lies at a depth of 0.0 Å for O and 0.4 Å for Nb", "bare_work_function_eV": 3.46}, "film": {"formula": "Cd", "space_group": "P6_3/mmc", "lattice_lengths_A": [2.981, 2.981, 5.549], "face": "(0001)", "cells_in_the_ending": 1, "outer_planes_before_relaxing": "Cd, Cd at 2.8 Å", "note": "The lattice lengths are the unstrained crystal's, and the bare levels the strained film's.", "bare_work_function_eV": 3.95}, "fit": "12 cells of Cd(0001) on 5 of NbO(100), with [11-20] along [011], in 88.6 Å² and 150 atoms; the film is strained by −0.2% and −3.9% in the plane and +4.5% along its normal", "values": {"work_of_separation_J_per_m2": 1.89, "shortest_distance_across_A": 2.88, "contact_potential_eV": 0.48}, "standard_errors": {}, "definitions": {"work_of_separation_J_per_m2": "The energy to part the interface into two relaxed slabs, with the film still strained.", "shortest_distance_across_A": "The shortest distance between an atom of the substrate and one of the film.", "contact_potential_eV": "The film's work function less the substrate's, on the bare faces that join."}, "search": ["the learned potential PET-MAD, with D3's dispersion, relaxed 32 placings of 2 pairs of endings, and has a work of separation of 2.01 J/m² for this one", "NbO ends, before relaxing and in one cell of its face, in Nb₂O, NbO₂ at 2.1 Å", "Cd ends, before relaxing and in one cell of its face, in Cd, Cd at 2.8 Å"], "other_endings": ["in the same DFT with NbO ending in NbO₂, Nb₂O at 2.1 Å, which ranks 1.08 J/m² behind: contact potential +0.91 eV and work of separation 0.87 J/m², with a bare work function of 3.04 eV for NbO and Cd–O nearest across (its joined cell's furthest atom, of Cd, moved 0.28 Å)"], "bonding": "shortest distance across 2.88 Å (Cd–Nb, the film's atom first); contacts within 1.17 times their covalent radii and 0.7 Å of both atoms' shortest: Cd–Nb 33.9 per nm² at 2.88–3.58 Å", "structure": {"cell_A": [[4.208, 4.208, 0.0], [-12.625, 8.417, 0.0], [0.0, 0.0, 38.4]], "symbols": "Nb O O Nb Nb O Nb O O Nb Nb O Nb O O Nb Nb O Nb O O Nb Nb O Nb O O Nb Nb O Nb O O Nb Nb O Nb O O Nb Nb O Nb O O Nb Nb O Nb O O Nb Nb O Nb O O Nb Nb O Nb O O Nb Nb O Nb O O Nb Nb O Nb O O Nb Nb O Nb O O Nb Nb O Nb O O Nb Nb O Cd Cd Cd Cd Cd Cd Cd Cd Cd Cd Cd Cd Cd Cd Cd Cd Cd Cd Cd Cd Cd Cd Cd Cd Cd Cd Cd Cd Cd Cd Cd Cd Cd Cd Cd Cd Cd Cd Cd Cd Cd Cd Cd Cd Cd Cd Cd Cd Cd Cd Cd Cd Cd Cd Cd Cd Cd Cd Cd Cd", "substrate_atoms": 90, "positions_from_the_learned_potential_A": [[-6.31, 10.53, 7.04], [-6.32, 8.42, 6.91], [-8.42, 10.53, 6.91], [-8.42, 10.53, 8.93], [-6.32, 8.41, 8.93], [-8.42, 8.42, 9.1], [-6.32, 10.53, 11.2], [-6.32, 8.42, 11.13], [-8.42, 10.52, 11.13], [-8.51, 10.52, 13.23], [-6.31, 8.42, 13.24], [-8.41, 8.42, 13.27], [-6.27, 10.53, 15.49], [-6.31, 8.43, 15.38], [-8.4, 10.52, 15.31], [-8.46, 10.51, 17.38], [-6.29, 8.64, 17.55], [-8.44, 8.43, 17.4], [-2.11, 6.32, 7.04], [-2.11, 4.21, 6.91], [-4.22, 6.32, 6.91], [-4.21, 6.32, 8.93], [-2.11, 4.2, 8.93], [-4.21, 4.21, 9.1], [-2.11, 6.32, 11.2], [-2.12, 4.22, 11.13], [-4.21, 6.32, 11.13], [-4.14, 6.32, 13.24], [-2.11, 4.31, 13.23], [-4.21, 4.22, 13.26], [-2.13, 6.3, 15.27], [-2.11, 4.21, 15.35], [-4.2, 6.33, 15.39], [-4.48, 6.26, 17.54], [-2.09, 4.16, 17.49], [-4.21, 4.21, 17.3], [-6.31, 6.32, 7.04], [-6.32, 4.21, 6.91], [-8.42, 6.32, 6.91], [-8.42, 6.32, 8.93], [-2.11, 8.41, 8.93], [-4.21, 8.42, 9.1], [-6.32, 6.32, 11.2], [-2.12, 8.42, 11.13], [-8.42, 6.32, 11.13], [-8.41, 6.32, 13.24], [-2.11, 8.33, 13.22], [-4.21, 8.43, 13.27], [-6.3, 6.36, 15.48], [-6.33, 4.23, 15.3], [-8.4, 6.33, 15.38], [-8.2, 6.33, 17.53], [-2.12, 8.37, 17.37], [-4.2, 8.39, 17.39], [2.1, 2.12, 7.04], [-10.53, 8.42, 6.91], [-0.01, 2.11, 6.91], [-0.0, 2.11, 8.93], [-10.52, 8.41, 8.93], [-0.0, 0.01, 9.1], [2.1, 2.11, 11.2], [-10.53, 8.42, 11.13], [-0.01, 2.11, 11.13], [0.1, 2.11, 13.23], [-10.52, 8.48, 13.24], [-12.62, 8.42, 13.26], [-10.54, 10.5, 15.27], [-10.51, 8.42, 15.4], [0.0, 2.1, 15.36], [-0.09, 2.12, 17.51], [-10.57, 8.15, 17.54], [4.2, 4.21, 17.34], [-2.11, 2.12, 7.04], [2.1, 4.21, 6.91], [-0.01, 6.32, 6.91], [-0.0, 6.32, 8.93], [2.1, 4.2, 8.93], [-0.0, 4.21, 9.1], [-2.11, 2.11, 11.2], [2.09, 4.22, 11.13], [-0.01, 6.32, 11.13], [-0.1, 6.32, 13.22], [2.11, 4.11, 13.22], [-0.0, 4.21, 13.26], [-2.08, 2.13, 15.47], [2.11, 4.22, 15.32], [0.01, 6.32, 15.31], [0.1, 6.32, 17.4], [2.1, 4.29, 17.41], [0.01, 4.23, 17.26], [2.06, 2.63, 31.49], [-10.99, 9.36, 28.59], [2.09, 2.6, 25.74], [-11.03, 9.41, 23.09], [2.13, 2.42, 19.6], [-0.05, 0.52, 31.49], [-8.89, 11.47, 28.59], [-0.02, 0.5, 25.74], [-8.94, 11.48, 22.74], [-0.01, 0.54, 20.28], [-7.76, 10.34, 31.49], [-8.19, 8.66, 28.59], [-7.73, 10.32, 25.74], [-8.17, 8.71, 23.04], [-7.64, 10.44, 20.14], [-7.06, 7.54, 31.49], [-7.48, 5.86, 28.59], [-7.03, 7.51, 25.74], [-7.45, 5.88, 22.86], [-7.03, 7.69, 20.26], [-9.87, 8.24, 31.49], [-6.08, 10.77, 28.59], [-9.84, 8.21, 25.74], [-6.1, 10.79, 22.97], [-9.8, 8.35, 20.57], [-4.96, 9.64, 31.49], [-5.38, 7.96, 28.59], [-4.93, 9.61, 25.74], [-5.36, 8.0, 23.12], [-4.96, 9.82, 20.22], [-4.26, 6.84, 31.49], [-4.68, 5.16, 28.59], [-4.22, 6.81, 25.74], [-4.66, 5.1, 23.02], [-4.3, 7.06, 20.57], [-6.36, 4.73, 31.49], [-2.57, 7.26, 28.59], [-6.33, 4.7, 25.74], [-2.5, 7.24, 22.95], [-6.41, 5.0, 20.11], [-1.45, 6.14, 31.49], [-1.87, 4.45, 28.59], [-1.42, 6.11, 25.74], [-1.88, 4.44, 22.84], [-1.79, 6.37, 19.59], [-0.75, 3.33, 31.49], [-1.17, 1.65, 28.59], [-0.72, 3.3, 25.74], [-1.22, 1.66, 22.83], [-0.18, 4.05, 20.15], [-3.55, 4.03, 31.49], [0.23, 6.56, 28.59], [-3.52, 4.0, 25.74], [0.22, 6.48, 22.33], [-3.7, 4.26, 20.18], [1.36, 5.43, 31.49], [0.93, 3.75, 28.59], [1.39, 5.41, 25.74], [0.92, 3.77, 22.93], [-2.25, 1.98, 19.63]], "relaxed_positions_A": [[-6.31, 10.53, 7.04], [-6.32, 8.42, 6.91], [-8.42, 10.53, 6.91], [-8.42, 10.53, 8.93], [-6.32, 8.41, 8.93], [-8.42, 8.42, 9.1], [-6.32, 10.53, 11.2], [-6.32, 8.42, 11.13], [-8.42, 10.52, 11.13], [-8.42, 10.53, 13.22], [-6.32, 8.44, 13.23], [-8.42, 8.42, 13.29], [-6.28, 10.53, 15.39], [-6.3, 8.44, 15.38], [-8.42, 10.51, 15.3], [-8.49, 10.52, 17.33], [-6.3, 8.61, 17.52], [-8.45, 8.44, 17.36], [-2.11, 6.32, 7.04], [-2.11, 4.21, 6.91], [-4.22, 6.32, 6.91], [-4.21, 6.32, 8.93], [-2.11, 4.2, 8.93], [-4.21, 4.21, 9.1], [-2.11, 6.32, 11.2], [-2.12, 4.22, 11.13], [-4.21, 6.32, 11.13], [-4.24, 6.32, 13.22], [-2.11, 4.21, 13.22], [-4.22, 4.22, 13.27], [-2.14, 6.3, 15.34], [-2.12, 4.21, 15.33], [-4.23, 6.32, 15.35], [-4.31, 6.28, 17.45], [-2.1, 4.22, 17.44], [-4.22, 4.19, 17.25], [-6.31, 6.32, 7.04], [-6.32, 4.21, 6.91], [-8.42, 6.32, 6.91], [-8.42, 6.32, 8.93], [-2.11, 8.41, 8.93], [-4.21, 8.42, 9.1], [-6.32, 6.32, 11.2], [-2.12, 8.42, 11.13], [-8.42, 6.32, 11.13], [-8.41, 6.32, 13.24], [-2.11, 8.42, 13.21], [-4.21, 8.43, 13.28], [-6.31, 6.36, 15.39], [-6.34, 4.22, 15.29], [-8.41, 6.34, 15.37], [-8.24, 6.34, 17.51], [-2.11, 8.35, 17.32], [-4.2, 8.39, 17.36], [2.1, 2.12, 7.04], [-10.53, 8.42, 6.91], [-0.01, 2.11, 6.91], [-0.0, 2.11, 8.93], [-10.52, 8.41, 8.93], [-0.0, 0.01, 9.1], [2.1, 2.11, 11.2], [-10.53, 8.42, 11.13], [-0.01, 2.11, 11.13], [-0.01, 2.1, 13.22], [-10.52, 8.4, 13.22], [-12.63, 8.42, 13.28], [-10.55, 10.49, 15.36], [-10.52, 8.41, 15.35], [-0.01, 2.09, 15.35], [-0.01, 2.12, 17.46], [-10.56, 8.33, 17.46], [4.19, 4.2, 17.3], [-2.11, 2.12, 7.04], [2.1, 4.21, 6.91], [-0.01, 6.32, 6.91], [-0.0, 6.32, 8.93], [2.1, 4.2, 8.93], [-0.0, 4.21, 9.1], [-2.11, 2.11, 11.2], [2.09, 4.22, 11.13], [-0.01, 6.32, 11.13], [-0.01, 6.32, 13.21], [2.1, 4.21, 13.21], [-0.01, 4.21, 13.27], [-2.09, 2.12, 15.32], [2.11, 4.2, 15.3], [-0.01, 6.32, 15.29], [0.03, 6.3, 17.34], [2.08, 4.24, 17.35], [-0.0, 4.22, 17.2], [2.02, 2.65, 31.57], [-11.03, 9.39, 28.68], [2.05, 2.63, 25.83], [-11.08, 9.42, 23.12], [2.1, 2.4, 19.57], [-0.08, 0.55, 31.57], [-8.92, 11.49, 28.68], [-0.05, 0.52, 25.83], [-8.98, 11.48, 22.8], [-0.04, 0.52, 20.28], [-7.8, 10.37, 31.57], [-8.22, 8.69, 28.68], [-7.77, 10.34, 25.83], [-8.23, 8.7, 23.08], [-7.7, 10.41, 20.15], [-7.1, 7.56, 31.57], [-7.52, 5.88, 28.68], [-7.07, 7.54, 25.83], [-7.51, 5.87, 22.9], [-7.09, 7.64, 20.23], [-9.9, 8.27, 31.57], [-6.12, 10.79, 28.68], [-9.87, 8.24, 25.83], [-6.15, 10.78, 23.02], [-9.84, 8.29, 20.56], [-4.99, 9.67, 31.57], [-5.42, 7.99, 28.68], [-4.96, 9.64, 25.83], [-5.41, 7.98, 23.17], [-4.99, 9.74, 20.21], [-4.29, 6.86, 31.57], [-4.71, 5.18, 28.68], [-4.26, 6.83, 25.83], [-4.7, 5.08, 23.04], [-4.33, 7.0, 20.59], [-6.4, 4.76, 31.57], [-2.61, 7.29, 28.68], [-6.36, 4.73, 25.83], [-2.55, 7.23, 23.02], [-6.42, 4.95, 20.11], [-1.49, 6.16, 31.57], [-1.91, 4.48, 28.68], [-1.45, 6.13, 25.83], [-1.91, 4.44, 22.9], [-1.82, 6.35, 19.54], [-0.78, 3.36, 31.57], [-1.21, 1.67, 28.68], [-0.75, 3.33, 25.83], [-1.27, 1.67, 22.85], [-0.19, 4.05, 20.11], [-3.59, 4.06, 31.57], [0.2, 6.58, 28.68], [-3.56, 4.03, 25.83], [0.18, 6.48, 22.3], [-3.7, 4.23, 20.15], [1.32, 5.46, 31.57], [0.9, 3.78, 28.68], [1.35, 5.43, 25.83], [0.88, 3.78, 23.01], [-2.25, 1.97, 19.55]], "largest_force_eV_per_A": 0.065}, "run_times": ["structure search with the learned potential PET-MAD and D3 (150 atoms): 274 s on 16 vCPUs (AMD EPYC).", "r²SCAN+rVV10 relaxation of a slab in our DFT code, 5 runs (60 to 150 atoms): 130 to 1,099 s each on 16 vCPUs (AMD EPYC).", "r²SCAN+rVV10 single point of a slab in our DFT code, 5 runs (60 to 150 atoms): 48 to 266 s each on 16 vCPUs (AMD EPYC)."]}